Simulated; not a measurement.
{"formula": "ScZrPd", "space_group": "Cmcm", "property": "electric field gradients and quadrupole couplings", "method": {"name": "r²SCAN", "program": "our DFT code", "known_error": "In our tests on 74 crystals, 83 quadrupole couplings of various elements lay typically 10% from the measured ones, and within 25% four times in five, though small ones can be far off."}, "notes": ["The gradients are for atoms at rest. Vzz is the tensor's principal value of largest size. A coupling is the size of eQVzz/h, for the isotope's tabulated quadrupole moment Q (Stone, IAEA, INDC(NDS)-0833, 2021).", "The gradient at Pd is what is left of large parts that cancel. In our repeats of gradients over 0.3 × 10²¹ V/m² that passed our other checks, our DFT code's and VASP's sizes differed by over a quarter at 3 of 36 sites of Pd and 12 of 55 of Pt."], "caution": "Some of these results are doubtful; see the notes after them.", "structure": {"cell": {"a": 3.484, "b": 14.448, "c": 4.64}, "sites": [["Sc", "4c", 0, 0.076, 0.25], ["Zr", "4c", 0, 0.7597, 0.25], ["Pd", "4c", 0, 0.4212, 0.25]], "relaxed_in": "r²SCAN", "starting_structure": "a calculated one from the Alexandria database"}, "values": {"sites": {"Sc": {"Vzz_1e21_V_per_m2": -0.45, "asymmetry": 0.19, "Vzz_axis": "along a", "isotope": "45Sc", "quadrupole_coupling_size_MHz": 2.4, "highest_NQR_line_MHz": 0.512}, "Zr": {"Vzz_1e21_V_per_m2": 8.26, "asymmetry": 0.36, "isotope": "91Zr", "quadrupole_coupling_size_MHz": 35.2, "highest_NQR_line_MHz": 10.3}, "Pd": {"Vzz_1e21_V_per_m2": 3.71, "asymmetry": 0.54, "isotope": "105Pd", "quadrupole_coupling_size_MHz": 59.1, "highest_NQR_line_MHz": 16.9}}}, "ground_state": {"method": "r²SCAN", "program": "our DFT code", "energy_above_hull_meV_per_atom": 73, "magnetic_order": "none"}, "notes_on_the_results": {"notes": ["At Zr and Pd, a coarser mesh of k-points may change the gradient by up to a quarter, or by 0.04 × 10²¹ V/m² where it is small."]}, "run_times": {"this_property": ["Our DFT code, r²SCAN single point with electric field gradients (6 atoms, 3,456 k-points): 11 s on 16 vCPUs (AMD EPYC).", "Our DFT code, r²SCAN single point with electric field gradients (6 atoms, 1,512 k-points): 53 s on 4 vCPUs (Intel Xeon).", "Together these used 6.5 vCPU-minutes."]}}